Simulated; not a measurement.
{"formula": "LaN", "space_group": "Fm-3m", "property": "sound speeds, the Debye temperature, and rough estimates of the thermal conductivity", "method": {"name": "Christoffel's equation for sound, starting from the crystal as relaxed in revPBE+D3", "program": "dft", "run_in": "revPBE+D3", "by_quantity": ["Debye temperature, longitudinal speed of sound, transverse speed of sound: revPBE+D3, from the elastic constants"], "in_general": "The elastic constants, from strained cells in the ground state's own method, give the speeds and the Debye temperature. Cahill's model gives the conductivity of a glass, and Slack's formula a rough one for the crystal, with no scattering calculated and the anharmonicity guessed from Poisson's ratio. In our test on 51 measured crystals, with r²SCAN's elastic constants, Slack's was typically off by a factor of 2.6, either way. The ground state's own program gives the stresses. Our own scripts fit the elastic constants to them, and apply the published formulas."}, "structure": {"cell": {"a": 5.262}, "sites": [["La", "4a", 0, 0, 0], ["N", "4b", 0.5, 0.5, 0.5]], "relaxed_in": "revPBE+D3", "starting_structure": "a measured one from the Crystallography Open Database"}, "values": {"longitudinal_sound_speed_of_a_polycrystal_in_km/s": 5.6, "shear_sound_speed_of_a_polycrystal_in_km/s": 3.17, "Debye_mean_of_the_sound_speeds_in_km/s": 3.52, "highest_sound_speed_in_any_direction_in_km/s": 5.65, "lowest_sound_speed_in_any_direction_in_km/s": 3.13, "acoustic_impedance_of_a_polycrystal_in_MRayl": 39.1, "Debye_temperature_from_the_elastic_constants_in_K": 398, "least_lattice_thermal_conductivity_at_300_K_by_Cahill's_model_in_W/(m_K)": 0.86, "lattice_thermal_conductivity_at_300_K_by_Slack's_formula_in_W/(m_K)": null}, "notes_on_the_results": {"notes": ["Sound, from the elastic constants by the DFT code's revPBE+D3: in a polycrystal 5.60 km/s lengthwise and 3.17 in shear, from a bulk modulus of 126 GPa, a shear modulus of 69.9 GPa and a density of 6.97 g/cm³. Its acoustic impedance is 39.1 MRayl.", "The three waves' speeds in km/s are 5.65, 3.13 and 3.13 along a. Over all directions they range from 3.13 to 5.65.", "Debye temperature: 398 K, from a mean speed of 3.52 km/s, which is over the single crystal's directions and weights the slowest waves most.", "Cahill's model gives 0.86 W/(m K) at 300 K for the conductivity that its lattice would have as a glass, which is roughly the least that it could have.", "In revPBE+D3 it is a metal, whose electrons carry and scatter heat, so Slack's estimate is left out."]}, "run_times": {"this_calculation": ["revPBE+D3 relaxation in a fixed cell for the elastic constants, 2 runs (2 atoms, 22×22×22 k-mesh, 1 step): 3 s each on 16 vCPUs (AMD EPYC)."]}}